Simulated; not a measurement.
{"formula": "CaNi2Al", "space_group": "P6_3/mmc", "property": "Bader charges", "method": {"name": "r²SCAN, with Bader's analysis of the density", "program": "our DFT code", "known_error": "In our tests on over 100 crystals, our DFT code's and VASP's mean charges of an element differed by 0.01 e in the median, and by about 0.3 e at most, in perchlorates, where our DFT code's match a calculation with all the electrons."}, "notes": ["A Bader charge is not an oxidation state: in a salt it's usually smaller, and in an alloy it also counts how the atoms share the space.", "Our own script averages the atoms' charges, and gives any maximum of the density on a bond between two like atoms of a non-metal or metalloid to those atoms.", "Electrons between the atoms, as in an electride, count as an atom's unless the density has a maximum there."], "structure": {"cell": {"a": 4.109, "c": 9.847}, "sites": [["Ca", "2c", "1/3", "2/3", 0.25], ["Ni", "4f", "1/3", "2/3", 0.5345], ["Al", "2a", 0, 0, 0]], "relaxed_in": "r²SCAN", "starting_structure": "a calculated one from the Alexandria database"}, "values": {"mean_charges_e": {"Ca": 1.38, "Ni": -1.44, "Al": 1.49}, "mean_basin_volumes_Å3": {"Ca": 14.9, "Ni": 22.8, "Al": 11.4}}, "ground_state": {"method": "r²SCAN", "program": "our DFT code", "energy_above_hull_meV_per_atom": 41, "magnetic_order": "none"}, "run_times": {"this_property": ["Our DFT code, r²SCAN single point with Bader charges (8 atoms, 720 k-points): 21 s on 4 vCPUs (AMD EPYC)."]}}